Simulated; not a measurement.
{"formula": "Ni15CuZn4", "space_group": "P4/mmm", "property": "Bader charges", "method": {"name": "r²SCAN, with Bader's analysis of the density", "program": "our DFT code", "known_error": "In our tests on over 100 crystals, our DFT code's and VASP's mean charges of an element differed by 0.01 e in the median, and by about 0.3 e at most, in perchlorates, where our DFT code's match a calculation with all the electrons."}, "notes": ["Sites are numbered by element in the order of the structure's list, and are given only where an element's atoms differ by 0.05 e or more.", "A Bader charge is not an oxidation state: in a salt it's usually smaller, and in an alloy it also counts how the atoms share the space.", "Our own script averages the atoms' charges, and gives any maximum of the density on a bond between two like atoms of a non-metal or metalloid to those atoms.", "Electrons between the atoms, as in an electride, count as an atom's unless the density has a maximum there.", "The remaining notes are on the crystal's structure and ground state.", "r²SCAN can give a metal moments that are too large, or that the real one lacks, and can choose the wrong order."], "structure": {"cell": {"a": 3.526, "c": 17.613}, "sites": [["Ni", "1a", 0, 0, 0], ["Ni", "2e", 0, 0.5, 0.5], ["Ni", "2g", 0, 0, 0.1985], ["Ni", "2g", 0, 0, 0.3995], ["Ni", "4i", 0, 0.5, 0.0982], ["Ni", "4i", 0, 0.5, 0.2989], ["Cu", "1c", 0.5, 0.5, 0], ["Zn", "2h", 0.5, 0.5, 0.1986], ["Zn", "2h", 0.5, 0.5, 0.3995]], "relaxed_in": "r²SCAN", "starting_structure": "a calculated one from the Alexandria database"}, "values": {"mean_charges_e": {"Ni": -0.09, "Cu": 0.05, "Zn": 0.32}, "charges_of_unlike_sites_e": {"Ni1": -0.03, "Ni2": -0.11, "Ni3": -0.1, "Ni4": -0.11, "Ni5": -0.06, "Ni6": -0.11}, "mean_basin_volumes_Å3": {"Ni": 11.1, "Cu": 10.5, "Zn": 10.4}}, "ground_state": {"method": "r²SCAN", "program": "our DFT code", "energy_above_hull_meV_per_atom": 29, "magnetic_order": "ferromagnetic"}, "run_times": {"this_property": ["Our DFT code, r²SCAN single point with Bader charges (20 atoms, 968 k-points, spin-polarised): 4.2 min on 16 vCPUs (Intel Xeon)."]}}